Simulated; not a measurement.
{"formula": "Cs2PbBr2F2", "space_group": "I4/mmm", "property": "effective masses", "method": {"name": "r²SCAN+rVV10 without spin–orbit coupling or phonons, as the bare bands' conductivity masses, averaged over each edge's carriers at 300 K", "program": "The DFT code and BoltzTraP2 26.3.1", "known_error": "Without spin–orbit coupling, masses in compounds of Tl, Pb, Bi, Po or At can be far off, and in our tests on two lead chalcogenides were about four times the measured ones or more."}, "notes": ["A carrier's mass is the harmonic mean over directions.", "The distance to the next band is the least at one k-point, among the states within 0.1 eV of the edge.", "Spin–orbit coupling on its heavy atoms can change the masses markedly.", "Values are capped at 50 mₑ. A heavier mass is only rough, and the interpolation's noise can make it far too light.", "Coordinates of k are in the reciprocal axes of the conventional cell.", "The remaining notes are on the crystal's structure and ground state.", "Without spin–orbit coupling, the gap in r²SCAN+rVV10 of a halide of Tl or Pb is typically about 10% too narrow.", "With spin–orbit coupling a gap in r²SCAN+rVV10 is usually too narrow, so it needn't be nearer the real one than the gap without."], "structure": {"cell": {"a": 4.929, "c": 17.57}, "sites": [["Cs", "4e", 0, 0, 0.3763], ["Pb", "2a", 0, 0, 0], ["Br", "4e", 0, 0, 0.1718], ["F", "4c", 0, 0.5, 0]], "relaxed_in": "r²SCAN+rVV10", "starting_structure": "a calculated one from the Alexandria database"}, "values": {"electron_mass_mₑ": 0.75, "electron_masses_by_direction_mₑ": {"in the ab plane": 0.6, "along c": 1.5}, "electron_density_of_states_mass_mₑ": 1.2, "effective_density_of_conduction_states_at_300_K_per_cm3": 3.2e+19, "conduction_bottom_at": "zone-boundary point k = (0.5, 0.5, 0)", "distance_to_the_next_conduction_band_eV": 0.0, "hole_mass_mₑ": 1.0, "hole_masses_by_direction_mₑ": {"in the ab plane": 0.69, "along c": "over 50"}, "hole_density_of_states_mass_mₑ": 2.1, "effective_density_of_valence_states_at_300_K_per_cm3": 7.6e+19, "valence_top_at": "zone-boundary point k = (0.5, 0.5, 0.5)", "distance_to_the_next_valence_band_eV": 0.8}, "ground_state": {"method": "r²SCAN+rVV10", "program": "dft", "energy_above_hull_meV_per_atom": 40, "magnetic_order": "none"}, "notes_on_the_results": {"notes": ["The valence band comes within 0.02 eV of its top at the zone-boundary point k = (0.5, 0.5, 0) too.", "Holes, whose edge lies at the zone-boundary point k = (0.5, 0.5, 0.5): 0.69 mₑ in the ab plane and 500 along c, with a harmonic mean of 1.03. Their band comes within 0.02 eV of that edge at the zone-boundary point k = (0.5, 0.5, 0), where the gap counts as direct. Their density-of-states mass, with all bands and valleys, is 2.09 mₑ. At the edge's own wavevector, the next band lies 0.91 eV lower. Among the states within 0.1 eV of the edge, that vertical distance falls to about 0.80 eV."]}, "run_times": {"this_property": ["r²SCAN+rVV10 single point with band energies, 2 runs (7 atoms, 75 k-points): 9 s (bands at 36 k-points) and 10 s (bands at 30 k-points) on 4 vCPUs (Intel Xeon).", "r²SCAN+rVV10 single point with band energies, 4 runs (7 atoms, 75 k-points): from 6 s (bands at 115 k-points) to 13 s (bands at 320 k-points) on 16 vCPUs (Intel Xeon), summing to 33 s.", "BoltzTraP2, band interpolation and Boltzmann transport (7 atoms, 3 bands, 307 irreducible k-points): 8 s on 4 vCPUs (Intel Xeon).", "Together these used 11 vCPU-minutes."]}}